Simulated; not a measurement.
{"formula": "CeBi2MnO6", "space_group": "R3", "property": "magnetic ground state among collinear orders", "method": {"name": "r²SCAN+U (U = 1 eV on Ce and 1.7 eV on Mn)", "program": "dft", "known_error": "On oxides and halides with a U in our tests, it told rightly whether a magnet has a net moment or is an antiferromagnet in 158 of 184, missed measured ordered moments by 0.3 μB on average, and gave an order to 10 of 11 that really have none."}, "notes": ["The moments are spins alone, and a site's is that within a sphere whose radius is about 0.4 of its atom's shortest bond.", "The values with spin–orbit coupling rest on a further run, with no atom moved and the spins started along c. All the others leave it out.", "In our tests on oxides of divalent Mn or Ni, the gap in r²SCAN with a U was mostly too narrow, by up to 1.8 eV."], "caution": "Some of these results are doubtful; see the notes after them.", "structure": {"cell": {"a": 5.975, "c": 14.685}, "sites": [["Ce", "3a", 0, 0, 0], ["Bi", "3a", 0, 0, 0.2174], ["Bi", "3a", 0, 0, 0.717], ["Mn", "3a", 0, 0, 0.5004], ["O", "9b", 0.0355, 0.6189, 0.778], ["O", "9b", 0.0398, 0.2898, 0.6106]], "relaxed_in": "r²SCAN+U (U = 1 eV on Ce and 1.7 eV on Mn)", "starting_structure": "a calculated one from the Alexandria database"}, "values": {"magnetic_order": "ferromagnetic", "kind_of_order_is_decided_in_this_method": true, "net_moment_μB_per_formula_unit": 5.0, "magnetisation_T": 0.39, "site_moments_μB": {"Ce": 0.1, "Mn": 4.22}, "with_spin_orbit": {"sizes_of_spin_moments_μB": {"Mn": 4.21}, "net_spin_moment_μB_per_formula_unit": 4.99}, "without_it_on_the_same_k_points": {"sizes_of_spin_moments_μB": {"Mn": 4.22}, "net_spin_moment_μB_per_formula_unit": 5.0}, "list_of_orders": [{"order": "parallel spins", "energy_meV_per_magnetic_atom": 0}, {"order": "spins opposed in 2/3 of the Mn–Mn pairs at 5.98 Å", "energy_meV_per_magnetic_atom": 1.1}, {"order": "spins opposed in half of the Mn–Mn pairs at 5.98 Å", "energy_meV_per_magnetic_atom": 1.1}]}, "ground_state": {"method": "r²SCAN+U", "program": "dft", "energy_above_hull_meV_per_atom": 119}, "notes_on_the_results": {"notes": ["By their coarse meshes of k-points, the list's energies can be several meV off.", "This is the lowest state found from five collinear starts. The list's distances and energies, per Mn, are from rougher runs with fewer k-points, on the structure relaxed from parallel spins. With the full k-points, and relaxed only where that promised a gain, the best other state lies 1.1 meV per Mn higher."]}}